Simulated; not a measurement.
{"formula": "Li2HgPb", "space_group": "P4/mmm", "property": "band gap", "method": {"name": "HSE06, without phonons or spin–orbit coupling", "program": "dft", "known_error": "In our tests HSE06 closed several narrow gaps, of up to 0.3 eV, and an optical one of 0.75 eV. A zero can also be false where the real crystal has a lower symmetry."}, "caution": "The crystal's structure or ground state is in some doubt; see the notes after the results.", "structure": {"cell": {"a": 3.372, "c": 7.052}, "sites": [["Li", "2g", 0, 0, 0.2273], ["Hg", "1c", 0.5, 0.5, 0], ["Pb", "1d", 0.5, 0.5, 0.5]], "relaxed_in": "r²SCAN", "starting_structure": "a calculated one, made by putting other elements into a structure from the Materials Project or the Crystallography Open Database and relaxing it with the learned potential PET-OMat"}, "values": {"band_gap_eV": 0.0, "band_gap_with_spin_orbit_eV": null}, "ground_state": {"method": "r²SCAN", "program": "dft", "energy_above_hull_meV_per_atom": 5, "band_gap_eV": 0.0, "band_gap_with_spin_orbit_eV": 0.0, "magnetic_order": "none"}, "notes_on_the_results": {"notes": ["HSE06 with spin–orbit coupling wasn't run, since so plain a metal would have no gap with it either.", "The remaining notes are on the crystal's structure and ground state.", "Learned potentials relaxed some other structures of this formula and put them higher, and DFT didn't calculate them, so one may still be lower.", "Spin–orbit coupling takes the ground state's density of states at the Fermi level from 0.30 to 0.36 per eV per atom."]}, "run_times": {"this_property": ["HSE06 single point with band energies (4 atoms, 216 k-points, bands at 4 k-points): 9 s on 16 vCPUs (Intel Xeon)."]}}